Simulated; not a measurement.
{"formula": "Sc2TeO6", "space_group": "P4_2/mnm", "property": "point defect", "of": {"defect": "Mn on Sc's site"}, "method": {"name": "DD-RSH-CAM supercell at one k-point, with the atoms held where r²SCAN left them after a search in PBEsol, and corrected for its size", "program": "VASP 6.6.1, with our DFT code for the band gap and the permittivities, and pydefect 0.10.1 for the correction", "known_error": "Only four levels of V to Ni in semiconductors were checked, which were 0.5 eV from measured ones on average and up to 1.2."}, "notes": ["Charges from +4 to −4 were calculated, in a supercell of 72 atoms whose images lie 9.5 Å apart. There, at one mean-value k-point, away from Γ, VASP relaxed 53 defect structures with PBEsol, and then, with r²SCAN, the best at each charge that the defect held. A relaxation stops, often at its first step in the second functional, once it is predicted to gain under 4 meV more in the first or 8 meV in the second, and that gain is counted. One that runs out of steps may have up to 50 meV left. The size correction (after Kumagai and Oba) uses a static permittivity of 14.7 to 15.6 by axis.", "Only the nearest neighbours are listed, so longer bonds may be left out.", "The remaining notes are on the crystal's structure and ground state.", "The gap in r²SCAN is typically 20 to 30% too narrow, by our tests."], "caution": "Some of these results are doubtful; see the notes after them.", "values": {"host_band_gap_eV": 5.95, "stable_charges": [1, 0, -1, -4], "further_charges_may_be_stable": true, "transition_levels": [{"charges": "+1/0", "above_valence_band_eV": 1.19, "below_conduction_band_eV": 4.76}, {"charges": "0/-1", "above_valence_band_eV": 2.6, "below_conduction_band_eV": 3.36}, {"charges": "-1/-4", "above_valence_band_eV": 5.36, "below_conduction_band_eV": 0.59}]}, "structure": {"cell": {"a": 4.739, "c": 9.46}, "sites": [["Sc", "4e", 0, 0, 0.3351], ["Te", "2a", 0, 0, 0], ["O", "4f", 0.2889, 0.2889, 0], ["O", "8j", 0.3117, 0.3117, 0.3463]], "relaxed_in": "r²SCAN", "starting_structure": "a calculated one from the Alexandria database"}, "ground_state": {"method": "r²SCAN", "program": "our DFT code", "energy_above_hull_meV_per_atom": 11, "magnetic_order": "none"}, "notes_on_the_results": {"notes": ["VASP then ran DD-RSH-CAM on eight of the defect's structures and on the perfect cell, with the atoms held. Those are the states that were stable in r²SCAN or might become so, with any other spin that lay lowest in PBEsol but that neither of the two could hold, and the hybrid hasn't tested any other charge. The valence-band top is the perfect cell's highest level, moved by r²SCAN's step from its k-point to the true top, and the gap of 6.0 eV is DD-RSH-CAM's by our DFT code. These values leave out spin–orbit coupling, which hardly changes the ground state's gap. DD-RSH-CAM's share of exact exchange falls from 100% at short range to 24% at long range, which is the inverse of the crystal's electronic permittivity, and is half way between at 0.3 Å.", "As the Fermi level rises through the gap, the defect's charge goes from +1 to 0, then −1, then −4. (+1/0) lies 1.19 eV above the valence-band top and 4.76 eV below the conduction-band bottom. (0/−1) lies 2.60 eV above the valence-band top and 3.36 eV below the conduction-band bottom. (−1/−4) lies 5.36 eV above the valence-band top and 0.59 eV below the conduction-band bottom. It takes more than one electron at once (negative U), and there the charge −2 lies 1.25 eV higher and −3 lies 0.97 eV higher.", "Counting from the valence-band top, the study from r²SCAN's energies, in HSE06's gap of 4.3 eV, has (+1/0) at 1.87 eV; (0/−1) at 2.51 eV; (−1/−4) at 3.77 eV. That puts (+1/0) 2.47 eV, (0/−1) 1.84 eV and (−1/−4) 0.57 eV below HSE06's conduction-band bottom.", "At a charge of +1, with three unpaired electrons and 86% of the atoms' spin on one Mn, it has 6 O at 1.94 to 1.97 Å, where Sc had 6 O at 2.09 to 2.13 Å. At a charge of 0, with four unpaired electrons and 94% of the atoms' spin on one Mn, it has 6 O at 1.96 to 2.11 Å, where Sc had 6 O at 2.09 to 2.13 Å. At a charge of −1, with five unpaired electrons and 96% of the atoms' spin on one Mn, it has 6 O at 2.09 to 2.17 Å, where Sc had 6 O at 2.09 to 2.13 Å. At a charge of −4, with four unpaired electrons and 96% of the atoms' spin on one Mn, it has 6 O at 1.85 to 2.11 Å, where Sc had 6 O at 2.09 to 2.13 Å.", "At a charge of −1, DD-RSH-CAM leaves a force of 0.7 eV/Å, net of any in the perfect cell, on an atom, so that state might gain up to some tenths of an eV by relaxing.", "At a charge of −2 and −4 at least one starting structure didn't settle, or rearranged the whole cell, and is left out. Where Mn has a partly filled d or f shell, its levels are less sure, since its structures and spins come from semilocal functionals, and a hybrid too can misplace such a shell.", "These further numbers aren't settled. Another state at a charge of +2 isn't counted, since a carrier is held only weakly or loosely, and a distortion that wasn't calculated might trap it. If it is counted, then by DD-RSH-CAM's own states, at +2, +1, 0, −1, −2, −3 and −4, (+2/+1) lies 0.49 eV above the valence-band top. The energy of so spread a hole depends on the cell. At its one k-point, the perfect crystal's highest filled level lies 0.13 eV below the valence-band top, and the hole gains up to 0.45 eV by exchange with itself.", "In the study in r²SCAN, the last electron at a charge of −4 is bound hardly more deeply, if at all, than one that traps itself in the perfect crystal, which gains 0.73 eV with its self-interaction avoided. So it may belong or pass to the host, and that charge may not be stable. In our tests on nine oxides of Zn, Cd or main-group metals, DD-RSH-CAM's gap was always wider than the measured one, by 0.7 eV on average. So this gap may be too wide, and levels may lie nearer one edge or both than is given.", "The remaining notes are on the crystal's structure and ground state.", "The crystal lies 11 meV per atom above another structure of this formula, one from the Materials Project in space group P321."]}, "run_times": {"this_property": ["Our DFT code, r²SCAN DFPT permittivity and Born charges with their ground state (18 atoms, 75 k-points, further k-points of its own for the field's response): 22 s on 16 vCPUs (Intel Xeon).", "Our DFT code, RPA@r²SCAN dielectric matrix at one q-point with its ground state (18 atoms, 4 k-points, 886 empty bands, 150 eV screening cutoff): 30 s on 16 vCPUs (Intel Xeon).", "Our DFT code, DD-RSH-CAM single point (18 atoms, 32 k-points): 41 s on 16 vCPUs (AMD EPYC).", "Our DFT code, DD-RSH-CAM's screened stand-in single point with band energies (18 atoms, 32 k-points, bands at 1 k-point): 49 s on 16 vCPUs (Intel Xeon).", "Our DFT code, r²SCAN single point (18 atoms, 75 k-points): 12 s on 4 vCPUs (Intel Xeon).", "Our DFT code, HSE06 single point with band energies (18 atoms, 32 k-points, bands at 1 k-point): 21 s on 16 vCPUs (AMD EPYC).", "Our DFT code, r²SCAN single point with band energies (18 atoms, 108 k-points, bands at 4 k-points): 21 s on 4 vCPUs (Intel Xeon).", "Our DFT code, r²SCAN DFPT Γ-point phonons, permittivity and Born charges with their ground state (18 atoms, 75 k-points, further k-points of its own for the field's response): 21 s on 16 vCPUs (AMD EPYC).", "pydefect, finite-size charge corrections, 58 runs: 2 to 3 s each on 4 vCPUs, summing to 2.2 min.", "Its runs, timed or not, include those on the perfect crystal, and the semilocal search for the defect's structures."]}}